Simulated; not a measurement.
{"formula": "LaNi", "space_group": "Cmcm", "property": "relaxed structure and ground state", "method": {"name": "PBE", "program": "dft", "in_general": "The crystal is relaxed with density functional theory in a plane-wave PAW code, using PBE, a GGA functional, with spin. DFT starts from a learned potential's guess (PET-MAD or PET-OMat) where that lies near the starting structure, and from the starting structure too where the guess goes far. A few collinear magnetic orders are tried wherever a moment survives, and the relaxation keeps the starting symmetry unless such an order lowers it. All this is at 0 K, for perfectly ordered crystals, without zero-point energy, spin–orbit coupling, a Hubbard U or long-range dispersion forces."}, "structure": {"cell": {"a": 3.864, "b": 10.93, "c": 4.369}, "sites": [["La", "4c", 0, 0.1341, 0.25], ["Ni", "4c", 0, 0.426, 0.25]], "relaxed_in": "PBE", "starting_structure": "a calculated one from the Materials Project", "before_relaxation": {"space_group": "Cmcm", "cell": {"a": 3.81, "b": 10.904, "c": 4.363}, "sites": [["La", "4c", 0, 0.1335, 0.25], ["Ni", "4c", 0, 0.4272, 0.25]]}}, "values": {"volume_Å3_per_atom": 23.07, "density_g_per_cm3": 7.11, "formation_energy_eV_per_atom": -0.323, "band_gap_eV": 0.0, "magnetic_order": "none"}, "notes_on_the_results": {"notes": ["Relaxed LaNi: space group Cmcm, 4 atoms in the primitive cell, 23.07 Å³ per atom, 7.11 g/cm³", "Neighbours: La has 7 Ni (2 at 2.98, 4 at 2.99 and 1 at 3.19 Å) and 8 La (2 at 3.66 and 6 at 3.86 Å). Ni has 2 Ni at 2.72 Å and 7 La (2 at 2.98, 4 at 2.99 and 1 at 3.19 Å).", "Formation energy: −0.323 eV per atom, from double hcp La (space group P6_3/mmc) and ferromagnetic fcc Ni (space group Fm-3m).", "Magnetism: no moments. No lower state came from starting with parallel or opposed spins.", "Band gap (PBE): none, so it is a metal. The density of states at the Fermi level, averaged over about 0.1 eV, is 0.81 per eV per atom."]}, "run_times": {"this_calculation": ["PBE single point, 16 runs: from 5 s (4 atoms, 420 k-points, light settings) to 15 s (8 atoms, 192 k-points, spin-polarised, light settings) on 4 vCPUs, summing to 2.5 min.", "PBE relaxation (4 atoms, 400 k-points, 6 steps): 16 s on 4 vCPUs (AMD EPYC).", "PBE relaxation (4 atoms, 2,352 k-points, 7 steps): 29 s on 16 vCPUs (AMD EPYC).", "PBE single point with band energies (4 atoms, 480 k-points, bands at 369 k-points): 18 s on 4 vCPUs (AMD EPYC).", "Together these used 20 vCPU-minutes."]}}